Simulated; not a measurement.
{"formula": "NaCoF3", "space_group": "Cmcm", "property": "band gap", "method": {"name": "HSE06, without phonons or spin–orbit coupling", "program": "dft", "known_error": "In our tests on 44 magnetic insulators of 3d metals, HSE06 missed the measured gap, mostly an edge of absorption, by 0.7 eV on average, and was usually too wide."}, "notes": ["Excitations within a partly filled d shell can absorb light far below this gap.", "Coordinates of k are in the reciprocal axes of the conventional cell.", "The remaining notes are on the crystal's structure and ground state.", "A real form can lie above another if it is made at high pressure or temperature. DFT can also misrank two forms, as r²SCAN puts rutile above anatase, and hcp Co above bcc.", "r²SCAN+U can choose the wrong magnetic order, or give one to a crystal that really has none."], "values": {"band_gap_eV": 5.0, "gap_type": "direct", "valence_top_at": "zone-boundary point k = (0.5, 0.5, 0)", "conduction_bottom_at": "zone-boundary point k = (0.5, 0.5, 0)", "least_direct_gap_eV": 5.0, "sizes_of_the_largest_moments_within_atomic_spheres_μB": {"Co": 2.65}}, "measured": ["Measured on NaCoF3 (Pnma): ordered moment 3.4 μB (for Co, 4.2 K)."], "structure": {"cell": {"a": 3.064, "b": 9.943, "c": 7.483}, "sites": [["Na", "4c", 0, 0.2528, 0.25], ["Co", "4a", 0, 0, 0], ["F", "4c", 0, 0.9219, 0.25], ["F", "8f", 0, 0.3696, 0.5613]], "relaxed_in": "r²SCAN+U (U = 2.3 eV on Co)", "starting_structure": "a calculated one from the Materials Project"}, "ground_state": {"method": "r²SCAN+U", "program": "dft", "energy_above_hull_meV_per_atom": 15, "band_gap_eV": 3.84, "magnetic_order": "antiferromagnetic"}, "notes_on_the_results": {"notes": ["The conduction bands are as low at a point near k = (0.45, 1, 0.5), to within 0.01 eV.", "The remaining notes are on the crystal's structure and ground state.", "The crystal lies 15 meV per atom above another structure of this formula, a measured one (COD 1546379) in space group Pnma."]}, "run_times": {"this_property": ["HSE06 single point with band energies (10 atoms, 48 k-points, bands at 1 k-point, spin-polarised): 31 s on 16 vCPUs (AMD EPYC)."]}}